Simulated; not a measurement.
{"formula": "TiMnP", "space_group": "Pnma", "property": "magnetic ordering temperature, exchange couplings and magnons", "method": {"name": "r²SCAN linear response, with a classical Monte Carlo", "program": "The DFT code and UppASD 6.0.2"}, "notes": ["The spins are turned slightly, with all the electrons free to relax, and the energy is mapped on E = −Σ J e·e over pairs of unit vectors, so a positive J favours parallel spins.", "The Curie–Weiss temperature is much rougher than an ordering temperature, and can have the wrong sign where couplings compete.", "A coupling's neighbours are the number of such pairs that an atom of its first site has, on average.", "The remaining notes are on the crystal's structure and ground state.", "r²SCAN can give a metal moments that are too large, or that the real one lacks, and can choose the wrong order."], "values": {"curie_temperature_K": 601, "mean_field_temperature_K": 819, "curie_weiss_temperature_K": 819, "model_keeps_the_order": true, "magnon_bandwidth_meV": 369, "spin_wave_stiffness_meV_Å2": 487, "exchange_stiffness_pJ_per_m": 10, "mean_spins_with_what_they_induce_μB": {"Mn": 2.02}, "chief_couplings": [{"pair": "Mn–Mn", "distance_Å": 2.58, "neighbours": 2, "J_meV": 18.6}, {"pair": "Mn–Mn", "distance_Å": 3.46, "neighbours": 2, "J_meV": 53.4}, {"pair": "Mn–Mn", "distance_Å": 4.13, "neighbours": 2, "J_meV": 0.33}, {"pair": "Mn–Mn", "distance_Å": 4.26, "neighbours": 4, "J_meV": 4.0}, {"pair": "Mn–Mn", "distance_Å": 4.87, "neighbours": 2, "J_meV": 9.2}, {"pair": "Mn–Mn", "distance_Å": 5.39, "neighbours": 4, "J_meV": 7.6}, {"pair": "Mn–Mn", "distance_Å": 6.48, "neighbours": 4, "J_meV": -2.7}, {"pair": "Mn–Mn", "distance_Å": 6.48, "neighbours": 4, "J_meV": 0.8}, {"pair": "Mn–Mn", "distance_Å": 6.84, "neighbours": 2, "J_meV": 3.3}]}, "structure": {"cell": {"a": 6.152, "b": 3.461, "c": 7.282}, "sites": [["Ti", "4c", 0.0373, 0.25, 0.1734], ["Mn", "4c", 0.1376, 0.25, 0.561], ["P", "4c", 0.2576, 0.25, 0.8679]], "relaxed_in": "r²SCAN", "starting_structure": "a calculated one from the Open Quantum Materials Database"}, "ground_state": {"method": "r²SCAN", "program": "dft", "energy_above_hull_meV_per_atom": 0, "magnetic_order": "ferromagnetic"}, "notes_on_the_results": {"notes": ["In this calculation it is a metal. The moment on Ti (0.29 μB) counts as induced, and not as a spin. Induced moments are by Hirshfeld's partitioning.", "All of one atom's couplings add up to: Mn +212 meV. The model fades them out between 12 and 24 Å, and each sum is of the faded ones, though the chief couplings are given whole.", "In the model this order is stable against every small turn, so no spiral, canting or other order lies lower.", "The magnons are from linear spin-wave theory without anisotropy. Their stiffness is the geometric mean of three principal values that run from 270 to 940 meV Å². The higher magnons would be broadened by the electrons' spin flips.", "The response is on a k-mesh of 576 points, with a smearing of 0.1 eV.", "A metal's distant couplings converge slowly. In our test on 142 metals of up to 16 atoms, by the force theorem, a k-mesh 1.5 times as fine, with the couplings faded out by 36 Å, changed the mean-field temperature by a median 1%. It changed those stiffnesses and magnon speeds that we would give as values by a median 3%, and one in ten by over 14%, and it reversed the order's stability against small turns in 9 of the metals."]}, "run_times": {"this_property": ["r²SCAN single point (12 atoms, 108 k-points, spin-polarised, light settings): 11 s on 4 vCPUs (AMD EPYC).", "r²SCAN single point with exchange couplings (12 atoms, 576 k-points, spin-polarised): 40 min on 8 vCPUs (Intel Xeon).", "UppASD, classical Heisenberg Monte Carlo temperature scan with the model's ground state and spin waves (4 spins and 2,984 couplings per cell, supercells of some thousands of spins): 7.0 min on 4 vCPUs (Intel Xeon).", "Together these used 5.9 vCPU-hours."]}}